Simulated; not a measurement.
{"material": "amorphous SiO₂/largely crystalline HfO₂ with an oxide layer of 75% Dy and 25% Gd", "family": "dipole layers between amorphous silica and largely crystalline hafnia", "design": {"dopant": "Gd", "codopant": "Dy", "share": 75}, "added_cations_1e14_per_cm2": {"Dy": 5.44, "Gd": 1.81}, "method": "Learned potentials made this structure. NEP89 quenched the two films, and PET-MAD relaxed them, and then, with every mass set to 25 u, melted the middle of the stack at 5000 K, held it at 3200 K for 4.5 ps, cooled it to 1400 K in 9 ps and then to 100 K, and relaxed it. r²SCAN in VASP at 420 eV (PAW, Γ point, dipole correction) then relaxed it for up to 12 steps, towards 0.12 eV/Å. Atoms tagged 0 stayed where the potentials put them, and those tagged 2 moved as one body. A threshold shift is the vacuum step of a blank, which is the same stack with a layer of HfO₂, less this stack's. The learned potential is poor for open 4f shells, so it melted Y in place of Dy, and only the DFT relaxation tells the two apart. There Dy is trivalent, with its 4f electrons held in the core, so their levels are left out of the gap. The learned potential is poor for open 4f shells, so it melted Y in place of Gd, and only the DFT relaxation tells the two apart. There Gd is trivalent, with its 4f electrons held in the core, so their levels are left out of the gap. Our DFT code has no PAW file of Eu, Gd or Yb with 4f in the core, so VASP calculated these cells. The undoped ones are our DFT code's.", "check_against_measurements": "This method missed its check: for six elements, differences between mean shifts were 0.32 V off, where 0.25 was allowed and predicting no change gives 0.44. That supports a large change's direction, and not its size. The other quantities are unchecked. Measured with Dy alone, in other stacks: about −0.25 V from a 1 nm cap, of which an unknown share reached the interface (Van Elshocht et al., Journal of Vacuum Science and Technology B 27, 209, 2009). Measured with Gd alone, in other stacks: about −0.35 V from a cap of unknown dose, though +0.11 V without the gate's silicon overlayer (Caraveo-Frescas et al., Applied Physics Letters, 2012).", "limits": "There is no silicon channel, gate metal or fixed charge, and the layer was put at the interface by hand. The potentials have no explicit long-range electrostatics. PET-MAD's energies favour large dipoles more than r²SCAN's do, so it probably exaggerates differences between layers. The slab's free faces can set its gap. The melt's height is fixed by an assumed volume for each oxide, which the added thickness mostly repeats.", "note": "This is one small glass. Its step scatters from glass to glass by 0.6 to 1.2 V, depending on the layer, so only the mean of many is a prediction. A state's shares are of its weight inside VASP's PAW spheres, and another division would give other shares.", "caution": "Some of these results are doubtful; see the notes after them.", "zero_of_the_shifts": "The blank only adds HfO₂ to HfO₂, which should shift nothing, yet its vacuum step lies 0.26 ± 0.05 V from that of the stack with no layer, for an unknown cause. So the zero of these shifts is unsure by about that much, and those from the blank were mostly more negative than the measured ones.", "threshold_shift_of_all_cells_V": {"mean": -0.451, "standard_error": 0.075, "cells": 128, "mean_from_the_stack_with_no_layer": -0.186}, "r2SCAN": {"vacuum_step_hafnia_less_silica_eV": -1.425, "slab_gap_eV": 3.613, "highest_filled_state_shares": {"Si": 0.0, "O": 0.95, "Hf": 0.0, "Gd": 0.04, "Dy": 0.0}, "lowest_empty_state_shares": {"Si": 0.0, "O": 0.14, "Hf": 0.86, "Gd": 0.0, "Dy": 0.0}, "threshold_shift_V": -0.977, "largest_force_left_eV_per_angstrom": 0.091, "dopants": {"Dy": {"effective_coordination_number": 5.11, "oxygen_bond_angstrom": 2.243, "share_of_its_oxygens_on_Si": 0.59, "share_of_its_oxygens_on_Hf": 0.48}, "Gd": {"effective_coordination_number": 4.38, "oxygen_bond_angstrom": 2.226, "share_of_its_oxygens_on_Si": 1.0, "share_of_its_oxygens_on_Hf": 0.0}}, "Si_O_Si_bridges": 37, "oxygens_on_one_Si": 22, "O_O_bonds": 0}, "structure_from_the_learned_potentials": {"cell_angstrom": [10.5, 10.5, 29.0], "elements": "Si O O O O O Si Si Si O O Si O O O O Si O Si O O Si Si O O O Si O O Si O O Si Si O Si O Si O O Si Si Si O O O O O Si O O O O O O O O O Si O O O Si O Si O Si O O O Si O Hf Hf Hf O O O O O O O O O O O O Hf Hf Hf O O Hf Hf Hf O Hf Hf O Hf Hf O O O O O Hf O O O Hf Hf O Hf O O O Hf O Hf O O O O O O O O Hf O O O O O O Hf Hf Hf O Hf O O O O O Gd Dy O O Gd O O Dy Dy Dy O O Dy O Dy O O O O", "tags": "11100010111010010101100000010100011110001100100101010010101101101001010122221122211221111112112221212121112211112111221221111222221221212221112211111111111111111111", "positions_angstrom": [[9.593, 4.636, 11.051], [9.026, 5.366, 9.724], [8.343, 9.969, 9.246], [1.648, 9.165, 5.483], [3.771, 7.743, 5.106], [7.476, 1.032, 5.746], [3.168, 1.687, 12.023], [8.667, 5.42, 8.16], [7.831, 6.443, 12.789], [2.304, 0.348, 11.875], [5.961, 3.763, 10.848], [5.131, 8.196, 5.892], [10.069, 6.034, 16.67], [7.151, 5.95, 8.04], [3.136, 3.356, 7.049], [9.206, 2.035, 16.343], [9.757, 3.975, 6.137], [7.774, 6.6, 14.405], [4.71, 3.02, 7.021], [3.94, 1.718, 13.438], [1.996, 4.213, 9.31], [0.182, 9.459, 6.099], [2.316, 7.725, 5.802], [6.136, 0.165, 7.769], [9.752, 8.157, 5.762], [8.655, 4.036, 7.326], [6.038, 0.501, 6.209], [2.338, 6.338, 16.405], [9.465, 2.635, 5.332], [2.029, 4.315, 10.936], [4.958, 1.707, 6.083], [1.26, 6.576, 5.383], [10.224, 6.617, 5.947], [3.482, 7.462, 15.574], [3.361, 7.056, 14.003], [5.485, 2.424, 10.068], [3.003, 8.914, 16.0], [5.891, 5.716, 7.051], [1.317, 1.88, 8.35], [0.708, 3.971, 6.854], [6.793, 10.38, 9.23], [4.069, 2.322, 14.982], [0.189, 0.71, 8.509], [9.818, 6.382, 7.519], [7.118, 3.487, 14.101], [0.458, 9.828, 7.675], [9.933, 0.17, 5.384], [6.197, 9.425, 10.382], [9.016, 1.282, 6.1], [9.449, 3.067, 11.006], [6.062, 6.858, 5.877], [0.3, 0.277, 10.075], [9.345, 1.273, 7.72], [4.539, 5.926, 7.942], [3.804, 7.41, 9.793], [2.402, 7.455, 7.412], [3.149, 5.341, 11.485], [9.585, 5.311, 5.209], [1.03, 10.028, 11.334], [4.095, 3.909, 14.843], [4.741, 8.423, 7.463], [0.495, 6.851, 14.472], [0.882, 5.864, 15.7], [5.104, 2.772, 8.565], [9.633, 0.322, 13.729], [5.697, 9.625, 5.386], [1.774, 3.389, 7.919], [2.144, 2.934, 11.739], [5.662, 4.224, 6.451], [6.253, 6.206, 12.398], [3.788, 7.325, 8.219], [6.766, 1.415, 10.089], [4.333, 4.536, 23.455], [7.834, 9.788, 23.473], [6.083, 1.872, 22.358], [7.833, 0.756, 22.08], [6.147, 10.08, 20.185], [4.169, 7.49, 18.27], [6.085, 8.494, 23.842], [4.334, 3.283, 21.87], [7.837, 8.538, 21.887], [8.091, 7.583, 17.857], [5.471, 1.807, 15.728], [6.081, 5.683, 23.887], [6.08, 0.437, 23.894], [7.756, 10.269, 18.125], [0.152, 1.513, 14.123], [2.735, 6.204, 18.629], [4.42, 8.8, 19.752], [7.941, 3.413, 19.737], [6.158, 7.499, 20.083], [4.333, 0.756, 22.073], [9.429, 6.164, 18.645], [0.865, 2.987, 19.702], [4.333, 9.79, 23.47], [0.833, 0.757, 22.073], [0.833, 4.537, 23.46], [7.211, 2.85, 15.971], [4.336, 8.535, 21.886], [6.018, 0.876, 18.639], [7.832, 4.536, 23.458], [9.312, 9.764, 14.892], [2.583, 0.44, 23.891], [7.423, 2.386, 18.097], [9.598, 9.871, 19.886], [2.546, 2.038, 20.312], [2.585, 7.126, 22.367], [9.58, 3.244, 23.833], [0.838, 7.081, 18.599], [8.247, 0.783, 12.96], [4.111, 3.27, 19.703], [0.84, 8.787, 19.688], [9.586, 8.496, 23.843], [7.792, 8.816, 19.721], [9.505, 1.951, 20.033], [9.401, 7.364, 20.25], [7.834, 6.011, 22.075], [9.582, 1.874, 22.362], [7.588, 5.204, 19.086], [9.585, 7.127, 22.368], [2.585, 5.684, 23.888], [2.675, 7.317, 20.31], [4.3, 1.948, 18.293], [0.501, 9.882, 17.796], [4.809, 9.921, 18.04], [2.584, 3.244, 23.825], [0.829, 3.284, 21.876], [9.584, 0.439, 23.895], [2.583, 1.873, 22.356], [7.833, 3.284, 21.873], [2.211, 4.375, 19.313], [9.583, 5.684, 23.888], [0.835, 6.009, 22.074], [6.646, 4.651, 16.45], [0.834, 8.534, 21.886], [9.559, 0.69, 18.219], [0.833, 9.791, 23.469], [6.084, 7.126, 22.366], [6.082, 3.242, 23.827], [0.662, 2.419, 15.795], [4.532, 4.982, 18.801], [6.063, 2.399, 20.22], [4.335, 6.009, 22.069], [2.583, 8.496, 23.84], [10.332, 10.02, 12.465], [1.772, 6.949, 12.564], [6.037, 6.301, 17.91], [2.575, 9.767, 19.513], [8.62, 5.055, 12.309], [8.22, 9.559, 11.334], [4.245, 1.732, 10.816], [9.888, 4.37, 19.426], [5.618, 5.352, 14.535], [2.823, 0.085, 17.386], [7.654, 2.751, 12.162], [1.381, 8.487, 11.202], [8.577, 7.635, 12.075], [9.064, 7.812, 15.634], [0.942, 4.29, 15.361], [5.081, 5.909, 10.614], [0.817, 2.038, 17.894], [0.642, 5.128, 11.394], [2.689, 1.762, 15.764], [4.98, 6.908, 15.947]]}, "structure_after_r2SCAN": {"cell_angstrom": [10.5, 10.5, 29.0], "elements": "Si O O O O O Si Si Si O O Si O O O O Si O Si O O Si Si O O O Si O O Si O O Si Si O Si O Si O O Si Si Si O O O O O Si O O O O O O O O O Si O O O Si O Si O Si O O O Si O Hf Hf Hf O O O O O O O O O O O O Hf Hf Hf O O Hf Hf Hf O Hf Hf O Hf Hf O O O O O Hf O O O Hf Hf O Hf O O O Hf O Hf O O O O O O O O Hf O O O O O O Hf Hf Hf O Hf O O O O O Gd Dy O O Gd O O Dy Dy Dy O O Dy O Dy O O O O", "tags": "11100010111010010101100000010100011110001100100101010010101101101001010122221122211221111112112221212121112211112111221221111222221221212221112211111111111111111111", "positions_angstrom": [[9.44, 4.506, 11.046], [8.982, 5.302, 9.724], [8.303, 9.948, 9.254], [1.648, 9.165, 5.483], [3.771, 7.743, 5.106], [7.476, 1.032, 5.746], [3.049, 1.606, 12.003], [8.667, 5.42, 8.16], [7.692, 6.349, 12.729], [2.195, 0.254, 11.956], [5.759, 3.656, 10.912], [5.131, 8.196, 5.892], [9.712, 6.07, 16.619], [7.151, 5.95, 8.04], [3.136, 3.356, 7.049], [8.82, 2.229, 16.155], [9.757, 3.975, 6.137], [7.524, 6.604, 14.323], [4.71, 3.02, 7.021], [3.806, 1.735, 13.421], [1.974, 4.208, 9.314], [0.182, 9.459, 6.099], [2.316, 7.725, 5.802], [6.136, 0.165, 7.769], [9.752, 8.157, 5.762], [8.655, 4.036, 7.326], [6.038, 0.501, 6.209], [1.955, 6.459, 16.312], [9.465, 2.635, 5.332], [1.914, 4.25, 10.946], [4.958, 1.707, 6.083], [1.26, 6.576, 5.383], [10.224, 6.617, 5.947], [3.093, 7.572, 15.454], [2.995, 7.091, 13.905], [5.352, 2.334, 10.072], [2.576, 9.027, 15.836], [5.891, 5.716, 7.051], [1.317, 1.88, 8.35], [0.708, 3.971, 6.854], [6.75, 10.354, 9.224], [3.772, 2.431, 14.933], [0.189, 0.71, 8.509], [9.818, 6.382, 7.519], [6.768, 3.559, 14.003], [0.458, 9.828, 7.675], [9.933, 0.17, 5.384], [6.113, 9.349, 10.309], [9.016, 1.282, 6.1], [9.251, 2.947, 10.987], [6.062, 6.858, 5.877], [0.263, 0.332, 10.08], [9.345, 1.273, 7.72], [4.539, 5.926, 7.942], [3.742, 7.386, 9.791], [2.402, 7.455, 7.412], [2.984, 5.306, 11.523], [9.585, 5.311, 5.209], [0.908, 10.015, 11.327], [3.792, 4.011, 14.73], [4.741, 8.423, 7.463], [0.111, 6.964, 14.417], [0.507, 5.954, 15.617], [5.104, 2.772, 8.565], [9.439, 0.327, 13.669], [5.697, 9.625, 5.386], [1.774, 3.389, 7.919], [2.025, 2.839, 11.683], [5.662, 4.224, 6.451], [6.12, 6.201, 12.278], [3.788, 7.325, 8.219], [6.648, 1.352, 10.105], [3.858, 4.832, 23.281], [7.358, 10.085, 23.299], [5.608, 2.168, 22.184], [7.358, 1.053, 21.907], [5.682, 10.346, 19.984], [3.721, 7.721, 18.118], [5.61, 8.79, 23.668], [3.859, 3.579, 21.696], [7.362, 8.834, 21.714], [7.702, 7.782, 17.705], [5.143, 1.947, 15.772], [5.606, 5.98, 23.714], [5.605, 0.734, 23.72], [7.304, 10.49, 17.956], [-0.12, 1.574, 14.057], [2.289, 6.452, 18.509], [3.971, 9.054, 19.58], [7.499, 3.657, 19.604], [5.708, 7.768, 19.918], [3.858, 1.052, 21.899], [9.003, 6.391, 18.545], [0.407, 3.249, 19.542], [3.858, 10.086, 23.296], [0.358, 1.053, 21.9], [0.358, 4.834, 23.286], [6.868, 3.038, 15.881], [3.86, 8.832, 21.713], [5.553, 1.13, 18.428], [7.356, 4.832, 23.285], [9.073, 9.817, 14.854], [2.108, 0.736, 23.717], [7.084, 2.572, 17.982], [9.12, 10.134, 19.729], [2.074, 2.325, 20.164], [2.11, 7.422, 22.193], [9.104, 3.54, 23.66], [0.39, 7.361, 18.439], [8.056, 0.715, 12.864], [3.644, 3.506, 19.533], [0.37, 9.051, 19.524], [9.111, 8.792, 23.67], [7.333, 9.081, 19.552], [9.061, 2.207, 19.892], [8.96, 7.642, 20.1], [7.359, 6.308, 21.901], [9.107, 2.171, 22.188], [7.162, 5.435, 18.946], [9.11, 7.423, 22.194], [2.11, 5.981, 23.714], [2.204, 7.573, 20.158], [3.829, 2.178, 18.149], [0.054, 10.14, 17.677], [4.357, 10.145, 17.866], [2.109, 3.541, 23.652], [0.353, 3.58, 21.702], [9.109, 0.736, 23.721], [2.108, 2.169, 22.183], [7.358, 3.58, 21.699], [1.744, 4.584, 19.014], [9.108, 5.981, 23.714], [0.36, 6.305, 21.9], [6.261, 4.832, 16.33], [0.358, 8.831, 21.712], [9.088, 0.935, 18.091], [0.358, 10.087, 23.295], [5.609, 7.423, 22.193], [5.607, 3.538, 23.653], [0.307, 2.57, 15.687], [4.086, 5.25, 18.725], [5.601, 2.656, 20.034], [3.859, 6.305, 21.896], [2.108, 8.793, 23.666], [10.221, 9.992, 12.473], [1.386, 6.941, 12.489], [5.602, 6.51, 17.791], [2.128, 9.996, 19.352], [8.461, 4.932, 12.304], [8.095, 9.422, 11.33], [4.096, 1.6, 10.76], [9.432, 4.63, 19.373], [5.278, 5.486, 14.417], [2.373, 0.205, 17.199], [7.45, 2.689, 12.162], [1.19, 8.479, 11.066], [8.567, 7.461, 12.013], [8.718, 7.883, 15.56], [0.608, 4.407, 15.178], [4.882, 5.798, 10.597], [0.344, 2.274, 17.756], [0.487, 4.979, 11.393], [2.338, 1.914, 15.646], [4.605, 7.055, 15.822]]}, "notes_on_the_results": {"known_limit": "Where our DFT code holds a lanthanide's 4f shell in the core, it uses pslibrary's PAW files with an added f projector. That projector was set by agreement with VASP, so a repeat in VASP isn't wholly independent. "}, "run_times": ["melt and quench of 2 cells with the learned potential PET-MAD, 64 runs (164 atoms): 3,601 to 6,739 s each on 4 vCPUs (AMD EPYC).", "r²SCAN relaxation in VASP, 128 runs (164 atoms): 1,107 to 6,938 s each on 16 vCPUs (AMD EPYC, Intel Xeon).", "HSE06 single point in VASP, 4 runs (164 atoms): 1,391 to 2,169 s each on 16 vCPUs (AMD EPYC, Intel Xeon)."]}